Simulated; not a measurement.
{"formula": "WAl4", "space_group": "Cm", "property": "lattice thermal conductivity", "of": {"temperature_K": 300}, "method": {"name": "the phonons' Boltzmann equation with three-phonon, four-phonon and isotope scattering but none by electrons, and wave-like tunnelling between branches, on forces from r²SCAN", "program": "The DFT code, phono3py 4.13 and FourPhonon 1.3, with our own scripts for the force constants", "known_error": "In our test on six metals, against the lattice's part in published calculations that have the electrons' scattering, three came within 15% and three were about 2 to 4 times too high, and four carbides and nitrides that we checked for their high values were 4 to 9 times too high."}, "notes": ["The conductivity is a mean over directions, for the perfect lattice as it is at 0 K, whether or not that survives to this temperature.", "The force constants were fitted to the forces in 142 randomly displaced supercells, without the long-range forces of Born charges, which need a gap.", "In r²SCAN the crystal has no gap, or one of under 0.1 eV. Heat that electrons carry, which is most of a good metal's, is left out, and so is their scattering of phonons. In our test, InAs, InSb and black phosphorus, whose calculated gaps are under 0.1 eV, came within 13% of their measured conductivities. Cu, TiC and θ-TaN came within 15% of the lattice's part in published calculations that have that scattering, but W was 4 times as high. Al was about 2 to 3.5 times as high as published even without it. TiN, HfN, TaC and NbC, which were checked for their high values, were 4 to 9 times as high as published lattice parts.", "The strongest bonds set the cubic forces' share, which says little of a loosely held atom.", "The carriers' medians are weighted by the heat that each mode carries, and that of the free path needn't be the product of the other two. These medians follow whichever modes still carry the heat, so more scattering can raise them.", "The carriers' speed along a direction is only its part that way, and the figures that name no direction are of the mean.", "Branches are counted from the lowest at each wavevector.", "The phonons' mesh has 486 wavevectors, and a listed mode's share of the heat is that of all its equivalent wavevectors together. The modes nearest Γ also stand for the longer waves that the mesh misses, so their shares, and those of the lowest frequencies, depend on the mesh.", "Tunnelling between branches is in the conductivity, and is left out of the shares of the heat and of the medians. Tunnelling isn't calculated again for any figure in grains, with one isotope or without four-phonon scattering.", "The grains' walls are taken to scatter every phonon.", "The heat capacity and the diffusivity too are the vibrations' alone.", "The supercells' electrons are smeared by 0.2 eV, which weakens any anomaly that comes from the Fermi surface.", "Wavevectors q are in the reciprocal axes of the conventional cell.", "The values leave out spin–orbit coupling."], "values": {"conductivity_W_per_m_K": 4.6, "conductivity_by_axis_W_per_m_K": {"a": 6.0, "b": 2.9, "c": 5.0}, "isotopically_pure_conductivity_W_per_m_K": 4.7, "conductivity_in_100_nm_grains_W_per_m_K": 3.3, "lattice_thermal_diffusivity_mm2_per_s": 2.0, "isochoric_heat_capacity_MJ_per_m3_K": 2.3, "heat_carriers": {"median_free_path_nm": 34, "median_speed_km_per_s": 3.4, "median_lifetime_ps": 9.4, "percent_of_heat_capacity_that_carries_half_the_heat": 0.72}, "heat_carriers_along_the_best_direction": {"median_speed_km_per_s": 2.4, "median_lifetime_ps": 7.6, "percent_of_heat_capacity_that_carries_half_the_heat": 0.65}, "heat_carriers_along_the_worst_direction": {"median_speed_km_per_s": 2.5, "median_lifetime_ps": 14, "percent_of_heat_capacity_that_carries_half_the_heat": 0.17}, "frequency_below_which_heat_is_carried_cm-1": {"50%": 65, "90%": 165}, "percent_of_heat_by_frequency_cm-1": {"0 to 50": 33, "50 to 100": 39, "100 to 150": 16, "150 to 200": 4, "200 to 250": 2, "250 to 300": 2, "over 300": 3}, "percent_of_heat_by_branch": {"1": 20, "2": 31, "3": 22, "4": 6, "5": 3, "6": 2, "7 to 45": 16}, "modes_that_carry_the_most_heat": [{"branch": 3, "at": "q = (1/9, 0, 0)", "equivalent_wavevectors": 2, "frequency_cm-1": 48, "speed_km_per_s": 6.5, "lifetime_ps": 26, "percent_of_heat": 3.4}, {"branch": 3, "at": "q = (0, 0, 1/9)", "equivalent_wavevectors": 2, "frequency_cm-1": 46, "speed_km_per_s": 6.1, "lifetime_ps": 24, "percent_of_heat": 2.9}, {"branch": 3, "at": "q = (0, 1/3, 0)", "equivalent_wavevectors": 2, "frequency_cm-1": 40, "speed_km_per_s": 6.0, "lifetime_ps": 28, "percent_of_heat": 2.7}, {"branch": 2, "at": "q = (1/9, 0, 0)", "equivalent_wavevectors": 2, "frequency_cm-1": 26, "speed_km_per_s": 3.6, "lifetime_ps": 62, "percent_of_heat": 2.6}, {"branch": 3, "at": "q = (1/9, 1/3, 0)", "equivalent_wavevectors": 4, "frequency_cm-1": 59, "speed_km_per_s": 5.7, "lifetime_ps": 14, "percent_of_heat": 2.4}, {"branch": 2, "at": "q = (0, 0, 1/9)", "equivalent_wavevectors": 2, "frequency_cm-1": 25, "speed_km_per_s": 3.5, "lifetime_ps": 54, "percent_of_heat": 2.1}, {"branch": 2, "at": "q = (0, 1/3, 0)", "equivalent_wavevectors": 2, "frequency_cm-1": 24, "speed_km_per_s": 3.8, "lifetime_ps": 49, "percent_of_heat": 1.9}, {"branch": 2, "at": "q = (0, 1/3, 1/9)", "equivalent_wavevectors": 4, "frequency_cm-1": 38, "speed_km_per_s": 3.8, "lifetime_ps": 24, "percent_of_heat": 1.9}], "heat_capacity_weighted_anharmonic_linewidth_percent_of_frequency": 1.6, "cubic_forces_at_classical_thermal_displacements_percent_of_harmonic": 14, "four_phonon_percent_of_heat_carrying_phonons_scattering": 4, "tunnelling_percent_of_conductivity": 7}, "structure": {"cell": {"a": 5.242, "b": 17.69, "c": 5.201, "beta": 99.76}, "sites": [["W", "2a", 0, 0, 0], ["W", "4b", 0.1609, 0.3634, 0.6635], ["Al", "2a", 0.4861, 0, 0.8404], ["Al", "2a", 0.8431, 0, 0.4791], ["Al", "4b", 0.1749, 0.1181, 0.7761], ["Al", "4b", 0.2984, 0.234, 0.4131], ["Al", "4b", 0.3167, 0.3753, 0.1874], ["Al", "4b", 0.336, 0.0769, 0.3028], ["Al", "4b", 0.4674, 0.2497, 0.9214]], "relaxed_in": "r²SCAN", "starting_structure": "a calculated one from the Materials Project"}, "ground_state": {"method": "r²SCAN", "program": "dft", "energy_above_hull_meV_per_atom": 34, "magnetic_order": "none"}, "notes_on_the_results": {"notes": ["The conductivity would be 4% higher without four-phonon scattering, and 1% lower in the relaxation-time approximation.", "Our own correction for the longest sound waves, which phono3py's mesh samples poorly, gives 15% of the conductivity.", "A separate calculation of its harmonic spectrum, by frozen waves, found no imaginary mode at its own wavevectors."]}, "run_times": {"this_property": ["Drawing of randomly displaced supercells: 3 s on 4 vCPUs (Intel Xeon).", "r²SCAN single point, 146 runs: from 11 s (45 atoms, 24 k-points) to 4.0 min (75 atoms, 48 k-points) on 16 vCPUs, summing to 83 min.", "phono3py and FourPhonon, phonon Boltzmann transport with three-phonon scattering and randomly sampled four-phonon processes, after a fit of force constants to given forces (15 atoms, 486 three-phonon q-points): 12 min on 16 vCPUs (AMD EPYC).", "Together these used 25 vCPU-hours."]}}